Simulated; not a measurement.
{"formula": "InNbO4", "space_group": "Pnc2", "property": "electric field gradients and quadrupole couplings", "method": {"name": "r²SCAN", "program": "dft", "known_error": "In our tests on 74 crystals, 83 quadrupole couplings of various elements lay typically 10% from the measured ones, and within 25% four times in five, though small ones can be far off."}, "notes": ["The gradients are for atoms at rest. Vzz is the tensor's principal value of largest size. A coupling is the size of eQVzz/h, for the isotope's tabulated quadrupole moment Q (Stone, IAEA, INDC(NDS)-0833, 2021). A site's number counts its element's sites in the structure's order.", "Spin–orbit coupling is left out, which can move the gradients at and beside In. In our tests it moved some heavy elements' by next to nothing, and Bi's in Bi₂Se₃ by over half.", "The remaining notes are on the crystal's structure and ground state.", "In a wide-gap oxide of Ti, V, Nb, Ta, Mo or W, the gap in r²SCAN is typically 0 to 15% below the measured edge of absorption, by our tests."], "caution": "Some of these results are doubtful; see the notes after them.", "values": {"sites": {"In": {"Vzz_1e21_V_per_m2": -5.7, "asymmetry": 0.32, "Vzz_axis": "at 37° to its shortest bond (to O)", "isotope": "115In", "quadrupole_coupling_size_MHz": 106, "highest_NQR_line_MHz": 17.6}, "Nb": {"Vzz_1e21_V_per_m2": -10.6, "asymmetry": 0.88, "isotope": "93Nb", "quadrupole_coupling_size_MHz": 82.2, "highest_NQR_line_MHz": 12.8}, "O1": {"Vzz_1e21_V_per_m2": -5.45, "asymmetry": 0.94, "isotope": "17O", "quadrupole_coupling_size_MHz": 3.37, "highest_NQR_line_MHz": 0.9}, "O2": {"Vzz_1e21_V_per_m2": -2.72, "asymmetry": 0.4, "isotope": "17O", "quadrupole_coupling_size_MHz": 1.68, "highest_NQR_line_MHz": 0.49}}}, "structure": {"cell": {"a": 5.2, "b": 4.831, "c": 5.808}, "sites": [["In", "2a", 0, 0, 0], ["Nb", "2b", 0.5, 0, 0.3729], ["O", "4c", 0.1947, 0.2097, 0.2873], ["O", "4c", 0.3434, 0.7424, 0.5695]], "relaxed_in": "r²SCAN", "starting_structure": "a guess, made by putting other elements into a known structure and scaling its cell"}, "ground_state": {"method": "r²SCAN", "program": "dft", "energy_above_hull_meV_per_atom": 24, "magnetic_order": "none"}, "notes_on_the_results": {"notes": ["By Löwdin's projections, In's p orbital along the axis of Vzz holds 0.40 electrons, and the two across it 0.38 each on average. These counts move charge from anions to cations, so they compare only between sites with like neighbours, and to about 0.03 electron. In our tests an imbalance of under 0.2 electron followed the gradient poorly.", "Where the asymmetry is near 1, Vzz's sign and axis say little.", "The remaining notes are on the crystal's structure and ground state.", "The crystal lies 24 meV per atom above another structure of this formula, a measured one (COD 1524100) in space group P2/c."]}, "run_times": {"this_property": ["r²SCAN single point with electric field gradients (12 atoms, 256 k-points): 15 s on 4 vCPUs (AMD EPYC).", "r²SCAN single point (12 atoms, 256 k-points): 18 s on 4 vCPUs (AMD EPYC).", "Together these used 2.2 vCPU-minutes."]}}